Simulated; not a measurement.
{"formula": "CsEu(SeO4)2", "space_group": "R-3", "property": "electric field gradients and quadrupole couplings", "method": {"name": "r²SCAN", "program": "dft", "known_error": "In our tests on 74 crystals, none a known magnet or with a U, 83 quadrupole couplings lay typically 10% from the measured ones, but small ones can be far off, and in four salts with nearly degenerate d orbitals Fe's Mössbauer splittings were mostly 1.6 to 3 times too large."}, "notes": ["The gradients are for atoms at rest. Vzz is the tensor's principal value of largest size. A coupling is the size of eQVzz/h, for the isotope's tabulated quadrupole moment Q (Stone, IAEA, INDC(NDS)-0833, 2021). A site's number counts its element's sites in the structure's order.", "Spin–orbit coupling is left out, which can move the gradients at and beside Eu. In our tests it moved some heavy elements' by next to nothing, and Bi's in Bi₂Se₃ by over half.", "The gradients are those of the magnetic state, whose order, uneven filling of the orbitals or slight distortion can give a site a gradient or an asymmetry that the structure's symmetry forbids. Where it makes a site's atoms differ, the largest is given. An NQR line leaves out the hyperfine field of that order, which would split it.", "The remaining notes are on the crystal's structure and ground state.", "r²SCAN puts Eu's filled 4f levels too high, which narrows the gap of a compound of divalent Eu or closes it, and its volume can be 5% too small. It also binds trivalent Eu too weakly, by about 0.6 eV for each Eu atom beyond its usual error, in our test against measurement.", "Beside the open 4f shell of trivalent Ce, Eu or Yb, the gap in r²SCAN usually opens at the 4f levels, and was 4 to 8 times too narrow in our tests on five oxides.", "r²SCAN can choose the wrong magnetic order, or give one to a crystal that really has none."], "caution": "The crystal's structure or ground state is in some doubt; see the notes after the results.", "structure": {"cell": {"a": 5.451, "c": 26.057}, "sites": [["Cs", "3a", 0, 0, 0], ["Eu", "3b", 0, 0, 0.5], ["Se", "6c", 0, 0, 0.2406], ["O", "6c", 0, 0, 0.3026], ["O", "18f", 0.0226, 0.2952, 0.2186]], "relaxed_in": "r²SCAN", "starting_structure": "a guess, made by putting other elements into another crystal's structure, and relaxing or resizing it with learned potentials"}, "values": {"sites": {"Cs": {"Vzz_1e21_V_per_m2": 7.62, "asymmetry": 0.0, "isotope": "133Cs", "quadrupole_coupling_size_MHz": 0.632, "highest_NQR_line_MHz": 0.135}, "Eu": {"Vzz_1e21_V_per_m2": null}, "Se": {"Vzz_1e21_V_per_m2": -5.7, "asymmetry": 0.0}, "O1": {"Vzz_1e21_V_per_m2": 17.9, "asymmetry": 0.0, "Vzz_axis": "along c (towards a neighbouring Se)", "isotope": "17O", "quadrupole_coupling_size_MHz": 11.1, "highest_NQR_line_MHz": 3.33}, "O2": {"Vzz_1e21_V_per_m2": 16.6, "asymmetry": 0.08, "Vzz_axis": "towards a neighbouring Se", "isotope": "17O", "quadrupole_coupling_size_MHz": 10.2, "highest_NQR_line_MHz": 3.07}}}, "ground_state": {"method": "r²SCAN", "program": "dft", "energy_above_hull_meV_per_atom": 0, "magnetic_order": "ferromagnetic", "kind_of_order_is_decided_in_this_method": false}, "notes_on_the_results": {"notes": ["In 10²¹ V/m², Vzz comes out as −2.8 (asymmetry 0.00) at Eu. That isn't given as a value, since the f shell isn't half full, and this calculation can't be relied on for which of its orbitals are filled.", "By Löwdin's projections, O1's p orbital along the axis of Vzz holds 1.34 electrons, and the two across it 1.77 each on average; O2's p orbital along the axis of Vzz holds 1.38 electrons, and the two across it 1.79 each on average. These counts move charge from anions to cations, so they compare only between sites with like neighbours, and to about 0.03 electron. In our tests such counts followed large changes of a gradient, but not always those of about 10%.", "The remaining notes are on the crystal's structure and ground state.", "Its Eu has a moment of about 6 μB, which marks it as trivalent, or nearly so. The real trivalent ion has no moment in its ground state, since its orbital moment, which is left out here, cancels its spin. r²SCAN also puts its one empty majority-spin 4f level at or just above the Fermi level, which closes any real gap or makes it far too narrow.", "The magnetic order is undecided, since the lowest states are too close to rank with confidence."]}, "run_times": {"this_property": ["r²SCAN single point with electric field gradients (12 atoms, 196 k-points, spin-polarised): 11 s on 16 vCPUs (AMD EPYC).", "r²SCAN single point (12 atoms, 196 k-points, spin-polarised): 25 s on 16 vCPUs (Intel Xeon).", "Together these used 9.6 vCPU-minutes."]}}